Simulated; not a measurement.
{"formula": "Rb2SrThSe4", "space_group": "P2/m", "property": "electric field gradients and quadrupole couplings", "method": {"name": "r²SCAN+rVV10", "program": "dft", "known_error": "In our tests on 74 crystals, 83 quadrupole couplings of various elements lay typically 10% from the measured ones, and within 25% four times in five, though small ones can be far off."}, "notes": ["The gradients are for atoms at rest. Vzz is the tensor's principal value of largest size. A coupling is the size of eQVzz/h, for the isotope's tabulated quadrupole moment Q (Stone, IAEA, INDC(NDS)-0833, 2021). A site's number counts its element's sites in the structure's order.", "Spin–orbit coupling is left out, which can move the gradients at and beside Th. In our tests it moved some heavy elements' by next to nothing, and Bi's in Bi₂Se₃ by over half.", "We haven't compared a gradient at Th with measurement, so the known error doesn't cover it.", "The remaining notes are on the crystal's structure and ground state.", "The gap in r²SCAN+rVV10 is typically 20 to 30% too narrow, by our tests."], "caution": "Some of these results are doubtful; see the notes after them.", "structure": {"cell": {"a": 7.667, "b": 4.425, "c": 8.277, "beta": 107.81}, "sites": [["Rb", "1a", 0, 0, 0], ["Rb", "1e", 0.5, 0.5, 0], ["Sr", "1f", 0, 0.5, 0.5], ["Th", "1g", 0.5, 0, 0.5], ["Se", "2m", 0.2554, 0, 0.7049], ["Se", "2n", 0.2809, 0.5, 0.2969]], "relaxed_in": "r²SCAN+rVV10", "starting_structure": "a calculated one from the Alexandria database"}, "values": {"sites": {"Rb1": {"Vzz_1e21_V_per_m2": -3.18, "asymmetry": 0.47, "Vzz_axis": "at 48° to its shortest bond (to Se)", "isotope": "87Rb", "quadrupole_coupling_size_MHz": 10.3, "highest_NQR_line_MHz": 5.32}, "Rb2": {"Vzz_1e21_V_per_m2": -4.61, "asymmetry": 0.38, "Vzz_axis": "at 46° to its shortest bond (to Se)", "isotope": "87Rb", "quadrupole_coupling_size_MHz": 14.9, "highest_NQR_line_MHz": 7.61}, "Sr": {"Vzz_1e21_V_per_m2": 2.92, "asymmetry": 0.32, "isotope": "87Sr", "quadrupole_coupling_size_MHz": 21.6, "highest_NQR_line_MHz": 3.56}, "Th": {"Vzz_1e21_V_per_m2": 17.2, "asymmetry": 0.94, "isotope": "229Th", "quadrupole_coupling_size_MHz": 1290, "highest_NQR_line_MHz": 344}, "Se1": {"Vzz_1e21_V_per_m2": -1.49, "asymmetry": 0.62}, "Se2": {"Vzz_1e21_V_per_m2": -3.84, "asymmetry": 0.27}}}, "ground_state": {"method": "r²SCAN+rVV10", "program": "dft", "energy_above_hull_meV_per_atom": 1, "magnetic_order": "none"}, "notes_on_the_results": {"notes": ["Where the asymmetry is near 1, Vzz's sign and axis say little."]}, "run_times": {"this_property": ["r²SCAN+rVV10 single point with electric field gradients (8 atoms, 140 k-points): 30 s on 4 vCPUs (Intel Xeon)."]}}